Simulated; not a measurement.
{"formula": "VPd15Zn4", "space_group": "P4/mmm", "property": "magnetic ground state among collinear orders", "method": {"name": "r²SCAN", "program": "dft", "known_error": "On metals of V to Ni other than oxides and halides in our tests, it told rightly whether a magnet has a net moment or is an antiferromagnet in 82 of 96, made strong magnets' net moments 14% too large on average, and gave moments to 13 of 22 that have no magnetic order. Its competing phases and elements may have used any of our builds. Put on one zero, their energies agreed within 0.13 meV per atom in nine of ten, but about one magnetic run in fifty ended in another state."}, "notes": ["The moments are spins alone, and a site's is that within a sphere whose radius is about 0.4 of its atom's shortest bond.", "Plain r²SCAN's moments in the antiferromagnetic metals that we tested were about right where the measured ones are large, but 1 to 2 μB too high where those are about 2 μB or less. Plain r²SCAN also gives moments, small or large, to many metals that have no magnetic order."], "caution": "Some of these results are doubtful; see the notes after them.", "structure": {"cell": {"a": 3.861, "c": 19.461}, "sites": [["V", "1a", 0, 0, 0], ["Pd", "1c", 0.5, 0.5, 0], ["Pd", "2e", 0, 0.5, 0.5], ["Pd", "2h", 0.5, 0.5, 0.1988], ["Pd", "2h", 0.5, 0.5, 0.4001], ["Pd", "4i", 0, 0.5, 0.0981], ["Pd", "4i", 0, 0.5, 0.2999], ["Zn", "2g", 0, 0, 0.2017], ["Zn", "2g", 0, 0, 0.3995]], "relaxed_in": "r²SCAN", "starting_structure": "a calculated one from the Alexandria database"}, "values": {"magnetic_order": "antiferromagnetic", "kind_of_order_is_decided_in_this_method": true, "net_moment_μB_per_formula_unit": 0.0, "site_moments_μB": {"V": [1.48, -1.48]}, "list_of_orders": [{"order": "the ground state's order (spins opposed in all of the V–V pairs at 3.86 Å and all at 19.45 Å)", "energy_meV_per_magnetic_atom": -67}, {"order": "spins opposed in all of the V–V pairs at 3.86 Å and none at 19.45 Å", "energy_meV_per_magnetic_atom": -54}, {"order": "spins opposed in none of the V–V pairs at 3.86 Å and all at 19.45 Å (0.9 μB on V)", "energy_meV_per_magnetic_atom": -5.7}, {"order": "parallel spins (0.9 μB on V)", "energy_meV_per_magnetic_atom": 0}]}, "ground_state": {"method": "r²SCAN", "program": "dft", "energy_above_hull_meV_per_atom": 42}, "notes_on_the_results": {"notes": ["By their coarse meshes of k-points, the list's energies can be several meV off.", "Spins are opposed in all of the V–V pairs at 3.86 Å and in none at 5.46 Å. The spins form alternating (111) layers, 2.7 Å apart.", "This is the lowest state found from eight collinear starts. The list's distances and energies, per V, are from rougher runs with fewer k-points, on the structure relaxed from parallel spins. With the two compared states relaxed and with the full k-points, this state lies 67 meV per V below parallel spins. The list leaves out further states, from +2.0 up."]}}